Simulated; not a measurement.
{"material": "amorphous La₀.₈Al₀.₂O₁.₅ on InGaAs₂", "family": "amorphous insulators on silicon, germanium and other cubic channels", "design": {"channel": "InGaAs2", "host": "La", "guest": "Al", "share": 0.2, "nitrogen": 0}, "what": "one periodic stack of amorphous La₀.₈Al₀.₂O₁.₅ and InGaAs₂(001), with two interfaces", "formula": "Al11Ga24In24La43As40O93", "method": "A stack is periodic, with two abrupt interfaces on InGaAs₂(001), and has no native oxide, interlayer, hydrogen or fixed charge. Both of the channel's faces end in Ga and In. The insulator has just enough extra anions to take the electrons of the faces' cut bonds. The channel is an unstrained, ordered cell of eight atoms, and not a random alloy. The insulator was melted and quenched between the faces by the learned potential PET-MAD, with every mass set to 25 u, under restraints that keep the channel whole, its back bonds free of anions, the anions apart and the film unpolarised. Then r²SCAN relaxed it for up to about eight steps at one k-point, with the channel's inner planes held, and lined up the two sides by the potentials at their atoms. The insulator's edges are medians over 6 cells of the glass alone, which PET-MAD quenched and r²SCAN relaxed. They are from PBE0 with 1/ε∞ of exact exchange, in one snapshot of PET-MAD's zero-point and 300 K vibrations. The channel's edges are HSE06's at r²SCAN's lattice, with the valence edge raised as spin–orbit coupling raises r²SCAN's. The code is our DFT code, but for the channel's lattice and spin–orbit shift and the glass's ε∞, which are VASP's.", "check_against_measurements": {"summary": "This method failed its check, against internal photoemission from one group on 12 channels and photoemission from seven groups on silicon. Between channels, a change in the insulator's conduction edge over the channel's valence edge was 0.68 eV off (root mean square), where 0.5 was allowed and predicting no change gives 0.70. A change of insulator was 0.69 eV off for electrons, against 0.64, and 0.87 for holes, against 0.92. Without silica, both were about twice as far off as predicting no change. Against internal photoemission, the conduction edges of insulators other than silica lay 0.5 eV too low on silicon, on average, and 0.5 eV too high on germanium. Barriers for holes were 0.7 eV too high on average, and Al₂O₃'s and HfO₂'s on silicon 0.9 to 2.3 eV too high. Nine of the alloy channels weren't compared, SiGe among them. The channel's gap, which the barrier for electrons subtracts, is unchecked, as are the density, the permittivity and the bonds.", "properties": {}}, "caveats": ["The potential feels no long-range field, and it sets where the ions near the interface end up, and so the interface's dipole. Melting eight pairs again in r²SCAN moved their mean barriers by up to 0.7 eV, and the standard errors leave that out.", "A stack has a gap if r²SCAN gives it over 0.3 eV at its one k-point. The others are averaged in, and the mean is unsound if they are the majority.", "By our own rule, a cell is partly crystallised if its cations' strongest Bragg peak is over half a perfect crystal's. Glassy ones have 0.15 to 0.4 of it, and some lie between.", "The hybrid's gaps of these glasses can miss those of real films by about 2 eV either way. Silica's is 9.9 eV against a measured 8.9 (Afanas'ev and Stesmans, 2000)."], "this_stack": {"electron_barrier_ev": 2.858, "hole_barrier_ev": 2.109, "r2scan_gap_at_one_k_point_ev": 1.532}, "mean_of_all_stacks": {"electron_barrier_ev": 2.986, "hole_barrier_ev": 1.981, "percent_with_a_gap": 100.0}, "partly_crystallised": false, "strongest_bragg_peak_of_the_cations": 0.241, "mean_atom_of_the_channel_faces": {"bonds_to_insulator_anions": 2.125, "bonds_to_insulator_cations": 0.188, "bonds_along_the_face": 0.0, "share_with_under_four_bonds": 0.062}, "largest_force_left_ev_angstrom": 0.286, "quench_ps": 13.8, "structure_from_learned_potential": {"lattice_angstrom": [[11.782, 0.0, 0.0], [0.0, 11.782, 0.0], [0.0, 0.0, 33.837]], "sites_fractional": [["Ga", 0.001, 0.995, 0.4279], ["In", 0.2575, 0.2703, 0.4382], ["Ga", 0.0171, 0.5079, 0.4337], ["In", 0.2326, 0.7251, 0.4352], ["Ga", 0.5307, 0.0134, 0.4427], ["In", 0.7317, 0.2425, 0.4394], ["Ga", 0.4798, 0.4874, 0.432], ["In", 0.7897, 0.7881, 0.4399], ["As", 0.1164, 0.3728, 0.3907], ["As", 0.3914, 0.1256, 0.3996], ["As", 0.1193, 0.8662, 0.3904], ["As", 0.385, 0.6282, 0.3898], ["As", 0.6164, 0.3764, 0.3934], ["As", 0.8793, 0.1328, 0.3923], ["As", 0.6196, 0.8723, 0.3964], ["As", 0.8892, 0.6332, 0.3943], ["Ga", 0.9989, 0.2501, 0.3481], ["In", 0.2564, 0.0038, 0.3508], ["Ga", 0.0004, 0.7489, 0.3469], ["In", 0.2499, 0.5, 0.3474], ["Ga", 0.498, 0.2459, 0.3497], ["In", 0.7479, 0.0001, 0.3492], ["Ga", 0.5034, 0.7526, 0.3484], ["In", 0.7544, 0.5057, 0.3492], ["As", 0.1151, 0.125, 0.3047], ["As", 0.385, 0.375, 0.3047], ["As", 0.1151, 0.625, 0.3047], ["As", 0.385, 0.875, 0.3047], ["As", 0.6151, 0.125, 0.3047], ["As", 0.885, 0.375, 0.3047], ["As", 0.6151, 0.625, 0.3047], ["As", 0.885, 0.875, 0.3047], ["Ga", 0.0, 0.0, 0.2611], ["In", 0.25, 0.25, 0.2611], ["Ga", 0.0, 0.5, 0.2611], ["In", 0.25, 0.75, 0.2611], ["Ga", 0.5, 0.0, 0.2611], ["In", 0.75, 0.25, 0.2611], ["Ga", 0.5, 0.5, 0.2611], ["In", 0.75, 0.75, 0.2611], ["As", 0.1151, 0.375, 0.2176], ["As", 0.385, 0.125, 0.2176], ["As", 0.1151, 0.875, 0.2176], ["As", 0.385, 0.625, 0.2176], ["As", 0.6151, 0.375, 0.2176], ["As", 0.885, 0.125, 0.2176], ["As", 0.6151, 0.875, 0.2176], ["As", 0.885, 0.625, 0.2176], ["Ga", 0.0, 0.25, 0.1741], ["In", 0.25, 0.0, 0.1741], ["Ga", 0.0, 0.75, 0.1741], ["In", 0.25, 0.5, 0.1741], ["Ga", 0.5, 0.25, 0.1741], ["In", 0.75, 0.0, 0.1741], ["Ga", 0.5, 0.75, 0.1741], ["In", 0.75, 0.5, 0.1741], ["As", 0.1151, 0.125, 0.1306], ["As", 0.385, 0.375, 0.1306], ["As", 0.1151, 0.625, 0.1306], ["As", 0.385, 0.875, 0.1306], ["As", 0.6151, 0.125, 0.1306], ["As", 0.885, 0.375, 0.1306], ["As", 0.6151, 0.625, 0.1306], ["As", 0.885, 0.875, 0.1306], ["Ga", 0.0058, 0.0018, 0.0893], ["In", 0.2518, 0.2482, 0.0862], ["Ga", 0.002, 0.4992, 0.088], ["In", 0.2574, 0.7478, 0.0867], ["Ga", 0.4966, 0.0023, 0.0863], ["In", 0.7454, 0.2544, 0.0874], ["Ga", 0.5029, 0.499, 0.0859], ["In", 0.7437, 0.7507, 0.0874], ["As", 0.1288, 0.3907, 0.042], ["As", 0.3715, 0.1118, 0.0382], ["As", 0.134, 0.8929, 0.0462], ["As", 0.398, 0.6325, 0.041], ["As", 0.6316, 0.3899, 0.0404], ["As", 0.894, 0.1289, 0.0473], ["As", 0.6137, 0.8764, 0.0406], ["As", 0.8828, 0.6239, 0.0458], ["Ga", 0.9983, 0.2677, 0.0064], ["In", 0.2603, 0.9525, 0.9821], ["Ga", 0.0064, 0.764, 0.0138], ["In", 0.2319, 0.5538, 0.9971], ["Ga", 0.5037, 0.2511, 0.0134], ["In", 0.7934, 0.9662, 0.0103], ["Ga", 0.5036, 0.7598, 0.9914], ["In", 0.8097, 0.5015, 0.9869], ["O", 0.6672, 0.4623, 0.5489], ["O", 0.8298, 0.0149, 0.6979], ["O", 0.677, 0.6096, 0.6246], ["O", 0.3873, 0.8407, 0.9665], ["O", 0.3058, 0.7179, 0.4905], ["O", 0.2784, 0.8849, 0.8688], ["O", 0.1383, 0.275, 0.8724], ["O", 0.2163, 0.8305, 0.7671], ["O", 0.7658, 0.5123, 0.7757], ["O", 0.4313, 0.6532, 0.5554], ["O", 0.907, 0.5702, 0.937], ["La", 0.4408, 0.4511, 0.6907], ["La", 0.7695, 0.4301, 0.6653], ["O", 0.2881, 0.3675, 0.8086], ["O", 0.4582, 0.2332, 0.6983], ["La", 0.2299, 0.6871, 0.7186], ["O", 0.1933, 0.1251, 0.611], ["La", 0.9927, 0.181, 0.8339], ["O", 0.575, 0.084, 0.8236], ["La", 0.0574, 0.677, 0.5262], ["O", 0.0766, 0.1925, 0.9662], ["O", 0.696, 0.454, 0.9415], ["O", 0.9292, 0.441, 0.4714], ["La", 0.967, 0.0526, 0.9347], ["La", 0.539, 0.8626, 0.8014], ["La", 0.7259, 0.2456, 0.9386], ["O", 0.6173, 0.2628, 0.8847], ["La", 0.4772, 0.9417, 0.6866], ["La", 0.8151, 0.066, 0.5045], ["La", 0.2119, 0.7288, 0.8246], ["O", 0.8521, 0.3159, 0.6059], ["O", 0.1638, 0.6823, 0.5881], ["La", 0.7048, 0.3662, 0.8225], ["La", 0.1963, 0.4961, 0.6135], ["O", 0.8977, 0.2194, 0.9015], ["O", 0.1074, 0.6752, 0.984], ["O", 0.2647, 0.193, 0.7447], ["O", 0.3751, 0.5667, 0.6386], ["O", 0.8344, 0.7831, 0.891], ["O", 0.6562, 0.0929, 0.4616], ["La", 0.7937, 0.8429, 0.7355], ["Al", 0.7186, 0.7132, 0.6587], ["O", 0.0634, 0.0171, 0.8754], ["O", 0.7205, 0.068, 0.5641], ["O", 0.8288, 0.7851, 0.6321], ["O", 0.7647, 0.0507, 0.9555], ["O", 0.3413, 0.5274, 0.7412], ["La", 0.9229, 0.8817, 0.8311], ["O", 0.1297, 0.9121, 0.9397], ["La", 0.6811, 0.272, 0.5704], ["O", 0.7082, 0.262, 0.7004], ["La", 0.3391, 0.7597, 0.6094], ["O", 0.3454, 0.4231, 0.5686], ["O", 0.7322, 0.7125, 0.4928], ["La", 0.0317, 0.7622, 0.6372], ["La", 0.699, 0.896, 0.9157], ["La", 0.5122, 0.7466, 0.5008], ["La", 0.1604, 0.007, 0.7461], ["O", 0.8946, 0.5721, 0.5414], ["La", 0.1713, 0.3846, 0.7531], ["Al", 0.7232, 0.0641, 0.8234], ["O", 0.3583, 0.5303, 0.9517], ["O", 0.2455, 0.3317, 0.6772], ["Al", 0.5902, 0.2252, 0.671], ["O", 0.5872, 0.7302, 0.9452], ["La", 0.9847, 0.3706, 0.5357], ["La", 0.4104, 0.758, 0.8986], ["O", 0.6469, 0.8387, 0.6732], ["O", 0.5387, 0.9021, 0.878], ["La", 0.7509, 0.5984, 0.8938], ["La", 0.451, 0.1799, 0.7759], ["Al", 0.2735, 0.2783, 0.8496], ["O", 0.0369, 0.8814, 0.6969], ["O", 0.9918, 0.1431, 0.526], ["O", 0.9589, 0.8221, 0.5631], ["O", 0.5364, 0.3518, 0.7913], ["O", 0.5012, 0.2519, 0.96], ["La", 0.9463, 0.5733, 0.7992], ["La", 0.3057, 0.5204, 0.5084], ["La", 0.8731, 0.2091, 0.7354], ["La", 0.5173, 0.0073, 0.5554], ["O", 0.213, 0.6701, 0.9007], ["O", 0.934, 0.3491, 0.6907], ["Al", 0.6906, 0.5966, 0.7411], ["La", 0.7741, 0.7169, 0.566], ["O", 0.9024, 0.7539, 0.7803], ["La", 0.469, 0.1086, 0.8812], ["La", 0.2931, 0.2316, 0.5625], ["O", 0.8984, 0.9185, 0.4624], ["Al", 0.3071, 0.2048, 0.6943], ["O", 0.01, 0.0316, 0.7891], ["O", 0.1179, 0.614, 0.6681], ["O", 0.1891, 0.2719, 0.4974], ["O", 0.6346, 0.7242, 0.7616], ["La", 0.5052, 0.4255, 0.9125], ["La", 0.2555, 0.258, 0.947], ["La", 0.7432, 0.5062, 0.4903], ["La", 0.0242, 0.2443, 0.6409], ["O", 0.5995, 0.0894, 0.6504], ["La", 0.5174, 0.5117, 0.5904], ["O", 0.2094, 0.0611, 0.5318], ["O", 0.1204, 0.6016, 0.4595], ["O", 0.8669, 0.4723, 0.8582], ["O", 0.1042, 0.0871, 0.4516], ["La", 0.751, 0.9826, 0.631], ["O", 0.4868, 0.9453, 0.4891], ["O", 0.3369, 0.1472, 0.8337], ["O", 0.9536, 0.036, 0.6302], ["O", 0.5902, 0.3446, 0.6369], ["O", 0.7941, 0.1854, 0.8047], ["O", 0.0279, 0.7141, 0.8494], ["O", 0.2946, 0.0597, 0.6805], ["O", 0.7717, 0.2693, 0.501], ["O", 0.6105, 0.8307, 0.56], ["La", 0.9869, 0.3936, 0.9093], ["Al", 0.1228, 0.1359, 0.4985], ["La", 0.0664, 0.9941, 0.5722], ["O", 0.6023, 0.511, 0.8587], ["O", 0.1322, 0.5798, 0.7771], ["O", 0.038, 0.1235, 0.7024], ["O", 0.1098, 0.3317, 0.5894], ["O", 0.1643, 0.4428, 0.9333], ["O", 0.5401, 0.5566, 0.476], ["O", 0.9119, 0.8569, 0.9804], ["O", 0.3634, 0.2895, 0.8925], ["O", 0.7401, 0.9389, 0.7943], ["Al", 0.9714, 0.0059, 0.6813], ["O", 0.4923, 0.1982, 0.5607], ["Al", 0.2633, 0.5345, 0.9106], ["O", 0.3959, 0.9612, 0.6119], ["O", 0.4729, 0.9829, 0.7526], ["Al", 0.2659, 0.0121, 0.6322], ["O", 0.1296, 0.5041, 0.5387], ["O", 0.0062, 0.3172, 0.7822], ["La", 0.4346, 0.5143, 0.8078], ["O", 0.2849, 0.0671, 0.9267], ["O", 0.8902, 0.3434, 0.9761], ["O", 0.7936, 0.016, 0.8671], ["O", 0.3606, 0.5186, 0.8722], ["Al", 0.1956, 0.975, 0.8965], ["O", 0.4181, 0.7186, 0.8268], ["O", 0.1772, 0.8959, 0.621], ["O", 0.3509, 0.7945, 0.6783], ["O", 0.6109, 0.5075, 0.7105], ["O", 0.7814, 0.652, 0.7015], ["La", 0.0313, 0.7274, 0.9211], ["O", 0.3658, 0.4037, 0.4559]]}, "structure_after_r2scan": {"lattice_angstrom": [[11.782, 0.0, 0.0], [0.0, 11.782, 0.0], [0.0, 0.0, 33.837]], "sites_fractional": [["Ga", 0.997, 0.993, 0.4253], ["In", 0.2493, 0.2648, 0.4366], ["Ga", 0.002, 0.5035, 0.4291], ["In", 0.2223, 0.7175, 0.4341], ["Ga", 0.5317, 0.0148, 0.4408], ["In", 0.7466, 0.2491, 0.439], ["Ga", 0.4722, 0.4842, 0.4298], ["In", 0.7834, 0.7842, 0.4383], ["As", 0.1128, 0.3707, 0.3888], ["As", 0.3901, 0.1261, 0.3987], ["As", 0.1169, 0.8632, 0.3889], ["As", 0.3809, 0.6289, 0.3886], ["As", 0.6148, 0.3726, 0.3935], ["As", 0.8798, 0.1334, 0.3903], ["As", 0.6161, 0.8706, 0.3946], ["As", 0.882, 0.635, 0.391], ["Ga", 0.9986, 0.2488, 0.3469], ["In", 0.2555, 0.003, 0.3514], ["Ga", 0.9989, 0.748, 0.3459], ["In", 0.2483, 0.4981, 0.3474], ["Ga", 0.4974, 0.245, 0.3498], ["In", 0.7463, 0.999, 0.3495], ["Ga", 0.5019, 0.7515, 0.348], ["In", 0.7489, 0.5017, 0.3493], ["As", 0.1151, 0.125, 0.3047], ["As", 0.385, 0.375, 0.3047], ["As", 0.1151, 0.625, 0.3047], ["As", 0.385, 0.875, 0.3047], ["As", 0.6151, 0.125, 0.3047], ["As", 0.885, 0.375, 0.3047], ["As", 0.6151, 0.625, 0.3047], ["As", 0.885, 0.875, 0.3047], ["Ga", 0.0, 0.0, 0.2611], ["In", 0.25, 0.25, 0.2611], ["Ga", 0.0, 0.5, 0.2611], ["In", 0.25, 0.75, 0.2611], ["Ga", 0.5, 0.0, 0.2611], ["In", 0.75, 0.25, 0.2611], ["Ga", 0.5, 0.5, 0.2611], ["In", 0.75, 0.75, 0.2611], ["As", 0.1151, 0.375, 0.2176], ["As", 0.385, 0.125, 0.2176], ["As", 0.1151, 0.875, 0.2176], ["As", 0.385, 0.625, 0.2176], ["As", 0.6151, 0.375, 0.2176], ["As", 0.885, 0.125, 0.2176], ["As", 0.6151, 0.875, 0.2176], ["As", 0.885, 0.625, 0.2176], ["Ga", 0.0, 0.25, 0.1741], ["In", 0.25, 0.0, 0.1741], ["Ga", 0.0, 0.75, 0.1741], ["In", 0.25, 0.5, 0.1741], ["Ga", 0.5, 0.25, 0.1741], ["In", 0.75, 0.0, 0.1741], ["Ga", 0.5, 0.75, 0.1741], ["In", 0.75, 0.5, 0.1741], ["As", 0.1151, 0.125, 0.1306], ["As", 0.385, 0.375, 0.1306], ["As", 0.1151, 0.625, 0.1306], ["As", 0.385, 0.875, 0.1306], ["As", 0.6151, 0.125, 0.1306], ["As", 0.885, 0.375, 0.1306], ["As", 0.6151, 0.625, 0.1306], ["As", 0.885, 0.875, 0.1306], ["Ga", 0.004, 0.0024, 0.0892], ["In", 0.2497, 0.2481, 0.0856], ["Ga", 0.0006, 0.4992, 0.0875], ["In", 0.2577, 0.7467, 0.0862], ["Ga", 0.4969, 0.0003, 0.0862], ["In", 0.7436, 0.2551, 0.0879], ["Ga", 0.5006, 0.5013, 0.0858], ["In", 0.7436, 0.7494, 0.087], ["As", 0.1222, 0.3881, 0.0413], ["As", 0.3692, 0.1042, 0.0395], ["As", 0.1282, 0.8883, 0.046], ["As", 0.3891, 0.6247, 0.039], ["As", 0.6284, 0.3896, 0.0407], ["As", 0.8839, 0.1227, 0.0481], ["As", 0.6046, 0.8664, 0.0405], ["As", 0.878, 0.6193, 0.045], ["Ga", 0.9861, 0.2624, 0.0078], ["In", 0.2444, 0.9407, 0.9803], ["Ga", 0.0007, 0.7595, 0.0126], ["In", 0.222, 0.55, 0.9923], ["Ga", 0.4764, 0.2678, 0.0188], ["In", 0.7833, 0.9577, 0.0108], ["Ga", 0.4909, 0.7509, 0.9887], ["In", 0.7941, 0.4951, 0.9868], ["O", 0.6531, 0.4586, 0.5473], ["O", 0.8144, 0.0045, 0.6955], ["O", 0.6656, 0.6017, 0.6227], ["O", 0.3806, 0.841, 0.9646], ["O", 0.2904, 0.7115, 0.4898], ["O", 0.2642, 0.8806, 0.8675], ["O", 0.1122, 0.28, 0.8695], ["O", 0.2002, 0.8245, 0.7647], ["O", 0.7457, 0.5118, 0.7731], ["O", 0.4241, 0.6466, 0.5539], ["O", 0.8878, 0.5643, 0.9367], ["La", 0.4216, 0.44, 0.6903], ["La", 0.7514, 0.4175, 0.6667], ["O", 0.2688, 0.3546, 0.8055], ["O", 0.4367, 0.223, 0.6955], ["La", 0.2125, 0.6797, 0.7169], ["O", 0.1758, 0.1161, 0.6085], ["La", 0.9687, 0.1744, 0.8335], ["O", 0.5483, 0.0826, 0.8223], ["La", 0.0517, 0.6714, 0.5235], ["O", 0.0579, 0.1795, 0.9683], ["O", 0.6787, 0.4419, 0.9412], ["O", 0.9062, 0.4218, 0.4608], ["La", 0.9552, 0.0411, 0.936], ["La", 0.5102, 0.8557, 0.7991], ["La", 0.721, 0.2356, 0.9398], ["O", 0.5733, 0.2267, 0.9006], ["La", 0.458, 0.9368, 0.6848], ["La", 0.7993, 0.0553, 0.5029], ["La", 0.1899, 0.7257, 0.8228], ["O", 0.8264, 0.3031, 0.6104], ["O", 0.151, 0.6688, 0.5858], ["La", 0.6902, 0.368, 0.8168], ["La", 0.182, 0.4841, 0.6123], ["O", 0.8824, 0.2154, 0.9018], ["O", 0.0975, 0.6723, 0.9814], ["O", 0.2414, 0.1891, 0.7411], ["O", 0.3592, 0.5567, 0.6378], ["O", 0.8112, 0.7771, 0.8908], ["O", 0.6589, 0.0963, 0.4555], ["La", 0.7672, 0.8399, 0.7339], ["Al", 0.7031, 0.707, 0.6565], ["O", 0.0441, 0.009, 0.8751], ["O", 0.706, 0.0636, 0.5624], ["O", 0.8144, 0.7773, 0.6302], ["O", 0.7533, 0.0407, 0.9564], ["O", 0.3184, 0.5173, 0.7396], ["La", 0.8967, 0.8789, 0.8293], ["O", 0.1138, 0.8976, 0.938], ["La", 0.6698, 0.2661, 0.57], ["O", 0.6872, 0.2491, 0.7001], ["La", 0.3235, 0.7498, 0.6083], ["O", 0.3332, 0.4137, 0.5677], ["O", 0.7195, 0.7093, 0.4896], ["La", 0.0171, 0.7541, 0.6355], ["La", 0.6776, 0.8936, 0.9138], ["La", 0.5057, 0.7437, 0.5001], ["La", 0.1424, 0.0008, 0.7443], ["O", 0.8866, 0.5619, 0.5336], ["La", 0.1456, 0.3765, 0.7513], ["Al", 0.6958, 0.0598, 0.8218], ["O", 0.3454, 0.5679, 0.9453], ["O", 0.2229, 0.3205, 0.6717], ["Al", 0.5708, 0.2154, 0.6694], ["O", 0.5755, 0.7225, 0.9431], ["La", 0.9826, 0.3611, 0.5276], ["La", 0.3918, 0.7459, 0.8976], ["O", 0.628, 0.8316, 0.6698], ["O", 0.5203, 0.8875, 0.8746], ["La", 0.7272, 0.5894, 0.8945], ["La", 0.4234, 0.1761, 0.7747], ["Al", 0.2496, 0.2725, 0.8483], ["O", 0.0257, 0.8737, 0.6935], ["O", 0.9811, 0.1298, 0.5191], ["O", 0.9455, 0.8124, 0.5598], ["O", 0.5185, 0.3461, 0.7883], ["O", 0.4129, 0.3115, 0.9729], ["La", 0.9264, 0.5744, 0.7982], ["La", 0.3054, 0.5138, 0.5081], ["La", 0.8558, 0.1944, 0.7347], ["La", 0.5039, 0.0016, 0.5557], ["O", 0.1841, 0.6589, 0.8937], ["O", 0.9171, 0.3384, 0.6917], ["Al", 0.6676, 0.5945, 0.7389], ["La", 0.7647, 0.7062, 0.5641], ["O", 0.8768, 0.7519, 0.7785], ["La", 0.4347, 0.0885, 0.8788], ["La", 0.2787, 0.223, 0.5614], ["O", 0.8928, 0.9157, 0.4587], ["Al", 0.2853, 0.1962, 0.6911], ["O", 0.9873, 0.0269, 0.7871], ["O", 0.1025, 0.6052, 0.6659], ["O", 0.1778, 0.2625, 0.495], ["O", 0.6059, 0.719, 0.7594], ["La", 0.4809, 0.4113, 0.9131], ["La", 0.236, 0.2488, 0.9484], ["La", 0.7307, 0.501, 0.489], ["La", 0.0051, 0.2377, 0.6396], ["O", 0.5811, 0.0815, 0.6471], ["La", 0.5065, 0.5042, 0.5913], ["O", 0.199, 0.0495, 0.529], ["O", 0.1009, 0.6002, 0.4551], ["O", 0.8496, 0.4678, 0.8573], ["O", 0.1085, 0.0814, 0.4466], ["La", 0.7349, 0.9742, 0.6287], ["O", 0.4906, 0.9442, 0.4869], ["O", 0.3033, 0.1374, 0.8315], ["O", 0.9372, 0.0269, 0.6276], ["O", 0.5722, 0.3363, 0.6362], ["O", 0.7695, 0.1805, 0.8038], ["O", 0.0033, 0.7155, 0.8468], ["O", 0.2739, 0.0505, 0.6781], ["O", 0.768, 0.266, 0.5015], ["O", 0.6078, 0.8261, 0.5578], ["La", 0.9732, 0.391, 0.9086], ["Al", 0.1163, 0.1236, 0.4949], ["La", 0.0503, 0.9877, 0.5694], ["O", 0.5844, 0.4927, 0.8587], ["O", 0.1102, 0.5741, 0.7758], ["O", 0.0205, 0.1144, 0.6999], ["O", 0.0874, 0.3236, 0.5855], ["O", 0.1573, 0.4414, 0.9363], ["O", 0.5289, 0.555, 0.4738], ["O", 0.905, 0.8539, 0.9806], ["O", 0.3388, 0.2753, 0.8915], ["O", 0.7112, 0.9359, 0.792], ["Al", 0.9559, 0.9963, 0.6787], ["O", 0.477, 0.1893, 0.5584], ["Al", 0.2453, 0.5326, 0.9081], ["O", 0.3782, 0.9535, 0.6099], ["O", 0.4443, 0.9795, 0.7508], ["Al", 0.2472, 0.0024, 0.6299], ["O", 0.1226, 0.4942, 0.532], ["O", 0.9837, 0.3055, 0.781], ["La", 0.4106, 0.5037, 0.8064], ["O", 0.2631, 0.0563, 0.9268], ["O", 0.8823, 0.3416, 0.9769], ["O", 0.769, 0.0129, 0.8649], ["O", 0.3375, 0.4977, 0.8703], ["Al", 0.1763, 0.9647, 0.8954], ["O", 0.3958, 0.706, 0.8259], ["O", 0.1606, 0.8866, 0.6169], ["O", 0.3329, 0.7888, 0.676], ["O", 0.59, 0.5019, 0.7091], ["O", 0.7609, 0.6491, 0.7005], ["La", 0.0085, 0.7213, 0.9188], ["O", 0.3565, 0.4005, 0.4525]]}, "definitions": "The barrier for holes is the channel's valence edge less the insulator's, and that for electrons is the insulator's conduction edge less the channel's. By our own rule, the glass's valence edge passes over one filled level for every 20 anions, which in oxides usually puts it 0.2 to 0.7 eV under the highest, and with nitrogen can put it further. Its conduction edge passes over up to as many empty levels that are spread over fewer than ten atoms.", "run_times": ["r²SCAN and HSE06 on the channel's crystal in our DFT code (8 atoms): 279 s on 16 vCPUs (AMD EPYC).", "melt, quench and vibrations of the glass with PET-MAD, 6 runs (100 atoms): 1,351 to 2,062 s each on 4 vCPUs (AMD EPYC).", "r²SCAN relaxation of the glass in our DFT code, 6 runs (100 atoms): 191 to 629 s each on 16 vCPUs (AMD EPYC, Intel Xeon).", "levels of the glass in our DFT code, once with HSE06 and twice with dielectric-dependent PBE0, 6 runs (100 atoms): 270 to 634 s each on 16 vCPUs (AMD EPYC, Intel Xeon).", "melt and quench of the insulator on the channel with PET-MAD, 10 runs (235 atoms): 1,203 to 5,766 s each on 16 vCPUs (AMD EPYC).", "r²SCAN relaxation of the stack in our DFT code, 10 runs (235 atoms): 320 to 634 s each on 16 vCPUs (AMD EPYC, Intel Xeon)."]}